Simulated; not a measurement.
{"formula": "Ga4SiO8", "space_group": "C2/m", "property": "dielectric response", "method": {"name": "r²SCAN perturbation theory, at 0 K", "program": "dft", "known_error": "In our tests against measurements, in r²SCAN, electronic permittivities of main-group and closed-shell compounds were typically 4% too high (65 crystals), and static ones under 20 were 4% off (85, mostly measured at room temperature)."}, "notes": ["The indices and the reflectance, at normal incidence, hold well below the gap and above the vibrations, and the polarisability is by Clausius and Mossotti's relation. A single permittivity is a mean over directions, and the single index and the reflectance follow from the mean electronic permittivity. The principal indices are listed lowest first, and the birefringence is their spread.", "Tensors have x along a and y in the plane of a and b, and a Born tensor is that of the atom at its site's listed position, with a row for each direction of the field. An element's sites are numbered in the structure's order.", "The listed frequencies are harmonic, at Γ and transverse, with each degenerate set given once. Stability away from Γ wasn't calculated.", "The remaining notes are on the crystal's structure and ground state.", "The gap in r²SCAN is typically 20 to 30% too narrow, by our tests."], "values": {"static_permittivity": 10.6, "electronic_permittivity": 3.47, "ionic_permittivity": 7.12, "refractive_index": 1.86, "principal_refractive_indices": [1.823, 1.873, 1.892], "birefringence": 0.069, "reflectance_below_the_gap": 0.091, "electronic_polarisability_Å3_per_formula_unit": 14.6, "static_permittivity_tensor": [[9.87, 0, -0.72], [0, 12.5, 0], [-0.72, 0, 9.36]], "electronic_permittivity_tensor": [[3.44, 0, -0.09], [0, 3.58, 0], [-0.09, 0, 3.39]], "born_charges_e": [{"site": "Ga1", "mean": 3.26, "tensor": [[3.4, 0, -0.13], [0, 3.37, 0], [-0.03, 0, 3.0]]}, {"site": "Ga2", "mean": 2.79, "tensor": [[2.87, 0, -0.16], [0, 2.85, 0], [-0.08, 0, 2.67]]}, {"site": "Si", "mean": 3.98, "tensor": [[3.03, 0, 0.44], [0, 4.42, 0], [-0.28, 0, 4.49]]}, {"site": "O1", "mean": -1.94, "tensor": [[-2.45, 0, 0.32], [0, -2.18, 0], [0.24, 0, -1.19]]}, {"site": "O2", "mean": -2.04, "tensor": [[-1.53, 0, -0.5], [0, -2.08, 0], [-0.49, 0, -2.51]]}, {"site": "O3", "mean": -2.08, "tensor": [[-2.09, 0, -0.13], [0, -1.98, 0], [-0.22, 0, -2.16]]}, {"site": "O4", "mean": -1.99, "tensor": [[-1.72, 0, 0.39], [0, -2.2, 0], [0.7, 0, -2.05]]}], "infrared_active_frequencies_cm-1": [143, 178, 206, 225, 247, 310, 334, 335, 366, 401, 530, 583, 603, 611, 687, 689, 758, 868], "permittivity_that_each_adds": [0.09, 0.41, 0.43, 0.45, 0.21, 0.48, 1.08, 0.32, 1.89, 0.3, 0.02, 0.33, 0.11, 0.59, 0.15, 0.12, 0.02, 0.11], "other_optical_frequencies_cm-1": [108, 150, 154, 180, 230, 243, 293, 346, 346, 391, 438, 507, 578, 645, 659, 685, 781, 870], "highest_polar_longitudinal_frequency_cm-1": 949}, "structure": {"cell": {"a": 12.291, "b": 2.942, "c": 9.311, "beta": 126.2}, "sites": [["Ga", "4i", 0.2435, 0, 0.6434], ["Ga", "4i", 0.461, 0, 0.2774], ["Si", "2a", 0, 0, 0], ["O", "4i", 0.1156, 0, 0.7031], ["O", "4i", 0.1523, 0, 0.2066], ["O", "4i", 0.3544, 0, 0.5367], ["O", "4i", 0.4447, 0, 0.0681]], "relaxed_in": "r²SCAN", "starting_structure": "a calculated one from the Alexandria database"}, "ground_state": {"method": "r²SCAN", "program": "dft", "energy_above_hull_meV_per_atom": 65, "magnetic_order": "none"}, "notes_on_the_results": {"notes": ["Of the 7.12 that the ions add to the mean permittivity, 1.89 comes from the vibration at 366 cm⁻¹ (kinetic energy 78% O and 19% Ga), 1.08 from that at 334 cm⁻¹ (78% O and 21% Ga) and 0.59 from that at 611 cm⁻¹ (73% O and 21% Si). The lowest vibration that adds 0.1 or more is at 178 cm⁻¹ (60% Ga, 24% O and 16% Si), and adds 0.41. The polar vibrations' mean frequency, weighted by what each adds and taken over inverse squares, is 311 cm⁻¹. That leaves out those under 178 cm⁻¹, which together add only 0.09.", "The lowest optical vibration's kinetic energy is 83% Ga and 17% O, and the highest one's 95% O.", "The structure's symmetry forbids piezoelectricity."]}, "run_times": {"this_property": ["r²SCAN DFPT Γ-point phonons, permittivity and Born charges with their ground state (13 atoms, 81 k-points, further k-points of its own for the field's response): 24 s on 16 vCPUs (AMD EPYC)."]}}